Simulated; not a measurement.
{"fragment": "Al(N(CH3)2)Cl2", "formula": "AlC2H6NCl2", "face": "Al₃Ti(110)", "about": "Part of a network of reactions for the thermal atomic layer deposition of Al3Ti on itself. The slab was cut from the crystal at rev-vdW-DF2's lattice (a = 3.833, c = 8.610 Å), and is 8.1 Å thick, with its lowest 57% of atoms held and Al outermost. In rev-vdW-DF2 it had the lowest surface energy of 23 endings of 9 low-index faces that aren't polar, each in its smallest cell, at chemical potentials midway between those of the film's equilibria with its two neighbouring solids. In rev-vdW-DF2's tests of this slab with Cl, CO and an adatom, a finer k-mesh than the energies' moved an energy of adsorption by up to 0.03 eV (1.9%), a wider cell (where the site was the same) by 0.007 eV (0.5%), and more held layers by 0.07 eV (4.5%), where the percentages are of those energies' mean size.", "method": "Plane-wave PAW DFT. rev-vdW-DF2 made the structures and vibrations, from starts that learned potentials proposed, and r²SCAN+rVV10, optB88-vdW and RPBE are single points on those structures. optB88-vdW is close kin to rev-vdW-DF2, so their agreement shows little, and RPBE has no dispersion, so it binds large fragments too weakly. A star marks what is adsorbed. Each fragment is alone in its cell on a clean face, where a film that grows is crowded and rough. Energies are electronic, with no zero-point energy unless they say so. The slab is Al66Ti18, with its lowest 48 atoms held, in a cell of 1.40 nm² by 25 Å, with a dipole correction. Its k-mesh is 2×2 shifted for structures and 3×3 shifted for energies, which are extrapolated from a Gaussian smearing of 0.2 eV. Each energy had a search for lower electronic states. rev-vdW-DF2's also tested for a magnet, and the other methods have spin only where it found one. Free molecules and solids were relaxed in rev-vdW-DF2 too, in cells and meshes of their own, and each method has one cutoff for them and the slab. Atoms count as bonded within 1.22 times the sum of their covalent radii plus 0.1 Å, and hollows of different stacking aren't told apart. Wavenumbers are with the slab held still, so by the reduced mass the stretch of a bond to one of its atoms is too low, by up to about half where that atom is much the lighter.", "search": "The learned potential PET-MAD relaxed 112 starts, which were made by docking it at random sites. It then tried 96 changes to the lowest. Another learned potential relaxed 144 more starts. DFT relaxed 3 of the proposed structures.", "known_errors": ["Against 9 binding energies of H, O and small molecules on Ru, Rh and Ir, derived from measurements, the mean absolute error was 0.33 eV (29% of the mean size) in rev-vdW-DF2, 0.49 (43%) in r²SCAN+rVV10, 0.33 (29%) in optB88-vdW and 0.29 (25%) in RPBE. In rev-vdW-DF2, all of them were too strong. RPBE's error is mostly that of NH₃ and two alkanes, which it binds too weakly or not at all. In rev-vdW-DF2, 7 differences between them of over 0.2 eV (0.61 on average) were 25% off, and 100% had the right sign. So rev-vdW-DF2 missed our pass mark (0.2 eV and 25%, with differences under 50% off and 85% right in sign). Trends between faces are barely tested. No measured case had a halogen, a precursor or a large ligand, or was on Mo or a compound.", "In all 26 whole reactions that were checked against tabulated enthalpies (of metal halides, carbonyls and RuO₄), all four methods put the way from the gaseous precursor to the film too far uphill, by a mean 1.6 to 1.9 eV a molecule (47% to 57% of the mean size). Their spread doesn't show this error, and how it's shared among the steps is unknown.", "A random 75 early fragments were searched again, about three times as hard and from another seed. In rev-vdW-DF2 that found a state over 0.1 eV lower (3% of a mean formation energy) in 6 of them, by at most 0.8 eV. The larger ones among them had had about 50 to 65 starts on PET-MAD, where later ones have 112."], "first_starts_that_became_something_else_on_PET-MAD": {"Al(N(CH3)2)Cl* + Cl*": 1}, "adsorption_energy_eV": {"reaction": "Al(N(CH3)2)Cl2(g) → Al(N(CH3)2)Cl2*", "rev-vdW-DF2": -2.48, "r²SCAN+rVV10": -2.61, "optB88-vdW": -2.48, "RPBE": -1.29, "range": "1.32 eV, 60% of their mean size (0.13 eV without RPBE)", "signs": "agree"}, "formation_energy_eV": {"reaction": "Al(solid) + 2 CH4(g) + NH3(g) + 2 HCl(g) → Al(N(CH3)2)Cl2* + 3.5 H2(g)", "rev-vdW-DF2": -3.02, "r²SCAN+rVV10": -2.98, "optB88-vdW": -3.32, "RPBE": -1.27, "range": "2.05 eV, 77% of their mean size (0.34 eV without RPBE)", "signs": "agree"}, "desorption": {"about": "Whole, by detailed balance with an ideal gas, assuming that every collision sticks with no barrier, on 15 sites a nm². It may react sooner. The adsorbate's atoms vibrate harmonically on a rigid slab, with imaginary modes and those under 50 cm⁻¹ raised to that, which understates the entropy of what is loosely bound.", "°C": [200, 300, 400], "rev-vdW-DF2_zero_point_change_on_adsorbing_eV": 0.02, "free_energy_of_adsorption_at_10_Pa_eV": {"rev-vdW-DF2": [-1.06, -0.77, -0.49], "r²SCAN+rVV10": [-1.19, -0.9, -0.62], "optB88-vdW": [-1.06, -0.77, -0.49], "RPBE": [0.14, 0.42, 0.7]}, "log10_rate_constant_per_s": {"rev-vdW-DF2": [-7.4, -3.0, 0.1], "r²SCAN+rVV10": [-8.8, -4.1, -0.9], "optB88-vdW": [-7.4, -3.0, 0.1], "RPBE": [5.3, 7.5, 9.0], "range": [14.1, 11.6, 9.9], "range_without_RPBE": [1.4, 1.1, 1.0]}}, "in_rev-vdW-DF2": {"bonded": "Al to 4 Al and 1 Ti; N to 1 Al; Cl to 1 Al", "bonds_to_the_slab_Å": {"Al1–Ti(s)": [2.77], "Al1–Al(s)": [2.81, 2.95, 2.97, 3.06], "N6–Al(s)": [2.01], "Cl12–Al(s)": [2.38]}, "own_bonds_Å": {"Al1–N6": 1.99, "C2–N6": 1.48, "N6–C7": 1.48, "Al1–Cl11": 2.18, "Al1–Cl12": 2.4}, "bader_charge_e": -1.12, "bader_charges_e": {"Al1": 1.45, "C2": 0.29, "N6": -1.51, "C7": 0.29, "Cl11": -0.83, "Cl12": -0.87}, "work_function_eV": {"clean": 4.3, "with_it": 4.4}, "d_band_centre_of_the_bonded_atoms_when_clean_eV": 1.23, "largest_move_of_a_slab_atom_Å": 0.18, "wavenumbers_cm-1": "45 65 68 90 133 149 165 177 194 198 243 254 297 304 337 427 463 490 879 1018 1073 1088 1137 1203 1386 1413 1415 1434 1435 1450 2893 2900 2957 2965 2983 3005", "structure_Å": "Al1 0.00 0.00 1.50; C2 0.46 -2.55 2.89; H3 0.24 -2.18 3.91; H4 -0.50 -2.82 2.42; H5 1.08 -3.46 2.96; N6 1.16 -1.51 2.09; C7 2.42 -1.17 2.78; H8 3.06 -2.07 2.88; H9 2.98 -0.41 2.21; H10 2.22 -0.77 3.79; Cl11 -1.71 0.00 2.86; Cl12 1.18 1.86 2.45; Ti(s) -0.07 0.08 -1.26; Al(s) -1.44 -2.05 -0.09; Al(s) 1.33 2.23 0.11; Al(s) 1.36 -2.07 0.17; Al(s) -1.44 2.21 -0.06"}, "run_times": ["a search for a fragment's poses with the learned potential PET-MAD (96 atoms): 792 s on 16 vCPUs (Intel Xeon).", "relaxations with a learned potential, and not DFT (96 atoms): 32 s on one shared H100.", "rev-vdW-DF2 relaxation of a slab, 4 runs (84 to 96 atoms): 22 to 334 s each on 16 vCPUs (AMD EPYC, Intel Xeon).", "rev-vdW-DF2 single point on a slab, with a search for lower electronic states, 3 runs (84 to 96 atoms): 16 to 472 s each on 16 vCPUs (AMD EPYC).", "r²SCAN+rVV10 single point on a slab, with a search for lower electronic states, 2 runs (84 to 96 atoms): 87 to 209 s each on 16 vCPUs (AMD EPYC, Intel Xeon).", "optB88-vdW single point on a slab, with a search for lower electronic states, 2 runs (84 to 96 atoms): 23 to 60 s each on 16 vCPUs (AMD EPYC).", "RPBE single point on a slab, with a search for lower electronic states, 2 runs (84 to 96 atoms): 21 to 146 s each on 16 vCPUs (AMD EPYC, Intel Xeon).", "rev-vdW-DF2 force constants of an adsorbate by finite differences in the DFT code, 2 runs (96 atoms): 383 to 555 s each on 16 vCPUs (AMD EPYC)."]}